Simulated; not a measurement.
{"formula": "SrSnS3", "space_group": "Pnma", "property": "self-trapping of a carrier as a small polaron", "of": {"carrier": "electron"}, "method": {"name": "r²SCAN supercell at one k-point, searched from several distortions in PBEsol, with the carrier's self-interaction avoided by taking its energy from an orbital of the distorted, neutral cell and its forces from a run with a twentieth of it, and corrected for the cell's size", "program": "VASP 6.6.1, with our DFT code for the permittivities, and pydefect 0.10.1 for the correction", "known_error": "In 34 cases in oxides and halides, of which only three were free holes, it agreed with measurement on whether a carrier traps itself."}, "notes": ["A starting distortion around a single atom was calculated for Sn, and for no other element.", "Only a few of the crystal's bonds and sites were distorted, so a trap elsewhere isn't ruled out.", "The values leave out spin–orbit coupling.", "The remaining notes are on the crystal's structure and ground state.", "The gap in r²SCAN is typically 20 to 30% too narrow, by our tests."], "structure": {"cell": {"a": 8.336, "b": 3.888, "c": 14.179}, "sites": [["Sr", "4c", 0.0754, 0.25, 0.1769], ["Sn", "4c", 0.3278, 0.25, 0.9422], ["S", "4c", 0.2039, 0.25, 0.785], ["S", "4c", 0.3472, 0.25, 0.5047], ["S", "4c", 0.4737, 0.25, 0.1043]], "relaxed_in": "r²SCAN", "starting_structure": "a calculated one from the Materials Project"}, "values": {"trapping_energy_eV": 0.0}, "ground_state": {"method": "r²SCAN", "program": "our DFT code", "energy_above_hull_meV_per_atom": 4, "magnetic_order": "none"}, "notes_on_the_results": {"notes": ["The supercell has 80 atoms, and its images lie 11.4 Å apart. In that cell, at one mean-value k-point, away from Γ, VASP relaxed two starting distortions with PBEsol, and then with r²SCAN the lowest that stayed localised and the likeliest that didn't. In r²SCAN, at that k-point, the undistorted cell's lowest empty orbital is 49% on S and 46% on Sn, counting only what lies within spheres about the atoms, which would miss much of it if it is s-like.", "No self-trapped electron was found. Held on a single Sn (one with 6 S neighbours), it costs 0.18 eV more than a free electron at the conduction-band bottom, and is on the verge of spreading out. So the trapping energy is given as 0. A large polaron, wider than the cell, isn't ruled out."]}, "run_times": {"this_property": ["Our DFT code, r²SCAN single point (20 atoms, 24 k-points): 17 s on 4 vCPUs (AMD EPYC).", "Our DFT code, r²SCAN DFPT Γ-point phonons, permittivity and Born charges with their ground state (20 atoms, 60 k-points, further k-points of its own for the field's response): 1.7 min on 16 vCPUs (AMD EPYC).", "pydefect, finite-size charge corrections, 4 runs: 3 to 5 s each on 4 vCPUs (AMD EPYC), summing to 16 s."]}}